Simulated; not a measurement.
{"formula": "Cu2HgO4", "space_group": "I4_1/a", "property": "band gap", "method": {"name": "HSE06, without phonons or spin–orbit coupling, but for the values that name the coupling", "program": "dft", "known_error": "In our one test on a compound with trivalent Cu, Ag or Au, the mixed-valent AgO, HSE06's gap was a few tenths of an eV narrower than the measured one, though it often overstates other metals' gaps between d levels."}, "notes": ["If this gap lies between the filled and the empty d levels of Cu, HSE06 may overstate it, since in pyrite it sets such levels over 1 eV farther apart than GW does (Zhang and Jiang, 2021, Front. Chem. 9, 747972).", "The change that spin–orbit coupling makes to the gap is from HSE06 made self-consistent with it."], "caution": "The crystal's structure or ground state is in some doubt; see the notes after the results.", "structure": {"origin_choice": 2, "cell": {"a": 5.762, "c": 9.348}, "sites": [["Cu", "8c", 0, 0, 0], ["Hg", "4b", 0, 0.25, 0.625], ["O", "16f", 0.1367, 0.0211, 0.824]], "relaxed_in": "r²SCAN", "starting_structure": "a calculated one, made by putting other elements into a structure from the Materials Project or the Crystallography Open Database and relaxing it with the learned potential PET-OMat"}, "values": {"band_gap_eV": 1.61, "gap_type": "direct", "valence_top_at": "Γ", "conduction_bottom_at": "Γ", "least_direct_gap_eV": 1.61, "band_gap_with_spin_orbit_eV": 1.58, "least_direct_gap_with_spin_orbit_eV": 1.58}, "ground_state": {"method": "r²SCAN", "program": "dft", "energy_above_hull_meV_per_atom": 0, "band_gap_eV": 0.46, "band_gap_with_spin_orbit_eV": 0.44, "magnetic_order": "none"}, "notes_on_the_results": {"notes": ["In hindsight, the test on AgO probably shows no error of HSE06's.", "The remaining notes are on the crystal's structure and ground state.", "Learned potentials relaxed some other structures of this formula and put them higher, and DFT didn't calculate them, so one may still be lower."]}, "run_times": {"this_property": ["HSE06 single point with band energies, 2 runs (14 atoms, bands at 1 k-point): 9 s (3×3×3 k-mesh) and 26 s (5×5×5 k-mesh) on 16 vCPUs (AMD EPYC).", "HSE06+SOC single point with band energies (14 atoms, 3×3×3 k-mesh, bands at 1 k-point): 61 s on 16 vCPUs (AMD EPYC).", "Together these used 26 vCPU-minutes."]}}